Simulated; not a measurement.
{"formula": "Ba2Au4In3Bi", "space_group": "P-4m2", "property": "Bader charges", "method": {"name": "r²SCAN, with Bader's analysis of the density", "program": "our DFT code", "known_error": "In our tests on over 100 crystals, our DFT code's and VASP's mean charges of an element differed by 0.01 e in the median, and by about 0.3 e at most, in perchlorates, where our DFT code's match a calculation with all the electrons."}, "notes": ["Sites are numbered by element in the order of the structure's list, and are given only where an element's atoms differ by 0.05 e or more.", "A Bader charge is not an oxidation state: in a salt it's usually smaller, and in an alloy it also counts how the atoms share the space.", "Our own script averages the atoms' charges, and gives any maximum of the density on a bond between two like atoms of a non-metal or metalloid to those atoms.", "Electrons between the atoms, as in an electride, count as an atom's unless the density has a maximum there.", "The values leave out spin–orbit coupling."], "values": {"mean_charges_e": {"Ba": 1.35, "Au": -0.97, "In": 0.4, "Bi": 0.0}, "charges_of_unlike_sites_e": {"Au1": -0.92, "Au2": -0.91, "Au3": -1.03, "In1": 0.26, "In2": 0.47}, "mean_basin_volumes_Å3": {"Ba": 27.9, "Au": 29.6, "In": 22.9, "Bi": 29.9}}, "structure": {"cell": {"a": 5.032, "c": 10.779}, "sites": [["Ba", "2g", 0, 0.5, 0.2433], ["Au", "1a", 0, 0, 0], ["Au", "1b", 0.5, 0.5, 0], ["Au", "2g", 0, 0.5, 0.6387], ["In", "1c", 0.5, 0.5, 0.5], ["In", "2g", 0, 0.5, 0.8901], ["Bi", "1d", 0, 0, 0.5]], "relaxed_in": "r²SCAN", "starting_structure": "a calculated one from the Alexandria database"}, "ground_state": {"method": "r²SCAN", "program": "our DFT code", "energy_above_hull_meV_per_atom": 65, "magnetic_order": "none"}, "run_times": {"this_property": ["Our DFT code, r²SCAN single point with Bader charges (10 atoms, 300 k-points): 84 s on 4 vCPUs (Intel Xeon)."]}}